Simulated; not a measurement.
{"material": "amorphous Si₃₇Y₃₄Hf₂₉ oxide", "nominal_atomic_percent": {"Hf": 10.25, "O": 64.66, "Si": 13.07, "Y": 12.01}, "how_its_cells_were_made": "The learned potential PET-MAD-S 1.6 cooled 6 melts of about 100 atoms (starting temperature 4400 to 4500 K) at 96 to 99 K/ps, with its pressure corrected to DFT's, to 45% of their starting temperature, and then to 300 K in a few ps. VASP, in r²SCAN+rVV10 without spin, then relaxed each glass's atoms and volume at 0 K. Springs kept the hot anions from pairing. So fast a quench leaves more disorder than a real glass has, and the composition may really crystallise or unmix.", "cell": "Number 6 of 6. One cell's values scatter about the glass's.", "atoms_in_the_cell": {"Hf": 10, "O": 64, "Si": 13, "Y": 12}, "structure": {"method": "A learned potential's quench, last relaxed in r²SCAN+rVV10 by our DFT code.", "cubic_cell_side_angstrom": 10.948, "positions_angstrom": {"Hf": [[10.89, 0.48, 5.08], [4.48, 4.4, 5.19], [2.46, 7.18, 4.96], [1.99, 4.68, 2.96], [9.44, 8.03, 10.63], [6.46, 4.21, 2.46], [8.63, 10.79, 7.94], [3.3, 3.63, 0.21], [5.85, 9.56, 6.74], [1.06, 1.14, 10.22]], "O": [[0.65, 8.44, 4.94], [1.2, 5.67, 4.54], [8.46, 4.53, 2.7], [9.86, 6.6, 3.24], [4.91, 2.16, 8.78], [3.73, 5.74, 3.63], [6.22, 0.15, 0.65], [8.91, 5.65, 7.16], [8.72, 0.48, 1.61], [2.43, 1.17, 8.62], [3.29, 3.01, 6.81], [0.92, 0.74, 1.21], [9.42, 3.74, 9.55], [10.57, 2.09, 6.44], [7.43, 7.6, 10.57], [5.88, 8.55, 4.94], [10.09, 10.0, 6.51], [9.29, 9.43, 9.29], [0.52, 5.07, 7.94], [1.35, 3.12, 10.38], [3.63, 4.4, 9.2], [4.36, 10.78, 6.61], [5.27, 10.88, 3.79], [1.7, 0.17, 5.9], [3.18, 5.63, 6.28], [2.38, 7.83, 9.26], [7.92, 3.24, 5.97], [2.26, 2.9, 1.92], [10.23, 10.2, 3.49], [10.14, 4.21, 5.07], [0.15, 4.62, 1.94], [8.09, 1.83, 8.39], [6.74, 5.1, 9.78], [6.86, 2.13, 2.43], [5.47, 8.07, 8.04], [10.07, 6.61, 9.34], [1.39, 10.09, 9.8], [3.5, 1.43, 10.92], [3.12, 8.2, 6.54], [4.96, 6.99, 10.51], [5.42, 4.36, 7.24], [2.43, 7.89, 3.06], [4.24, 10.43, 9.31], [6.33, 5.96, 1.43], [10.09, 1.1, 9.68], [2.74, 3.47, 4.44], [5.37, 8.81, 2.26], [7.87, 2.22, 0.01], [2.61, 5.36, 1.02], [7.58, 9.93, 3.39], [3.15, 8.99, 0.6], [10.91, 7.52, 7.12], [0.73, 1.77, 3.75], [6.27, 5.03, 4.27], [9.47, 6.06, 0.69], [5.23, 2.57, 4.83], [2.83, 0.58, 2.99], [9.28, 8.88, 1.56], [6.89, 10.14, 8.5], [4.89, 3.7, 1.33], [8.92, 7.85, 5.41], [9.15, 1.6, 4.48], [0.63, 8.05, 0.39], [7.44, 10.79, 6.21]], "Si": [[10.31, 6.19, 7.82], [10.29, 8.44, 5.94], [6.44, 6.29, 10.78], [6.02, 9.43, 3.61], [9.42, 2.84, 5.5], [8.93, 2.23, 9.73], [4.27, 3.47, 8.01], [1.61, 1.5, 2.44], [8.93, 10.12, 2.51], [3.87, 1.03, 9.36], [9.7, 5.43, 2.15], [1.89, 8.71, 10.52], [7.34, 1.22, 1.16]], "Y": [[2.46, 9.94, 7.64], [8.49, 5.78, 4.87], [3.51, 1.19, 5.06], [4.21, 10.72, 1.59], [3.85, 6.67, 8.2], [6.97, 1.34, 4.63], [0.28, 8.27, 2.72], [5.85, 9.11, 10.02], [4.04, 7.06, 1.72], [0.12, 4.93, 10.45], [1.27, 4.03, 6.15], [7.57, 4.13, 8.06]]}}, "density": {"method": "The volume that VASP's r²SCAN+rVV10 gave after the learned potential's quench.", "known_error": "It was 4% from the measured density (root mean square) in 45 oxide glasses and dense films.", "g_per_cm3": 5.37}, "thermal_conductivity": {"method": "Calculated by the harmonic theory of Allen and Feldman, in r²SCAN+rVV10 without spin, by our plane-wave PAW DFT code. That relaxed the cell's atoms again at its volume, to 0.003 eV/Å, and found its force constants by perturbation theory, at 500 eV and Γ. They were interpolated to 4×4×4 wavevectors, with the long-ranged forces of the Born charges. A mode's diffusivity sums its couplings to the others by the heat flux, and we gave that sum's delta function a Gaussian's standard deviation of 1.2 meV, which is four spacings of the lower half of the modes. The modes have Bose–Einstein statistics, and the structure is frozen at every temperature. Anharmonicity, the long free paths of sound waves, any electrons' heat and a film's interfaces are left out.", "known_error": "It usually reads low, and it failed its check on films. For about 55 bulk oxide glasses at room temperature, it gave a median 0.8 of the measured value, and 0.65 to 1.1 for eight in ten. About a quarter of those were measured as diffusivities, which we multiplied by our own heat capacities. For 19 oxide and nitride films the median was 0.8 too, but that range was 0.5 to 1.6, and it predicted the changes between one laboratory's films no better than assuming none. In–Zn and In–Ga–Zn oxides read 0.45 to 0.75, and no oxide of Hf or Zr could be checked. Other temperatures are nearly unchecked, and the cold values can be much lower still, as Si₃N₄'s was at 100 K.", "at_300_k_w_per_m_k": 0.677, "along_x_y_and_z_at_300_k_w_per_m_k": [0.656, 0.642, 0.734], "by_temperature_w_per_m_k": {"100 K": 0.369, "150 K": 0.491, "200 K": 0.575, "250 K": 0.634, "300 K": 0.677, "400 K": 0.733, "500 K": 0.766, "600 K": 0.787}}, "dielectric_response": {"method": "Perturbation theory in r²SCAN+rVV10 by our DFT code, on a shifted 2×2×2 mesh, with the ions' part from the harmonic modes at Γ. One soft mode can dominate that part in a cell.", "known_error": "These weren't themselves checked against measurements. In 356 oxide cells both constants were a median 2% above those of a method in VASP, whose static constant erred by about 25% against measured oxides. That one was 1.6 to 1.8 times too high for five of nine films with much La or Zr, and only 0.4 to 0.6 of the four highest measured constants, those of Nb₂O₅, SrTa₂O₆, LaLuO₃ and a bismuth borate.", "electronic_dielectric_constant": 3.35, "static_dielectric_constant": 11.5, "mean_born_charges_e": {"Hf": 4.66, "O": -2.1, "Si": 3.25, "Y": 3.79}}, "run_times": ["r²SCAN+rVV10 relaxation, perturbation theory with a field and Allen–Feldman sums in our DFT code (99 atoms): 589 s on 16 vCPUs (AMD EPYC)."]}